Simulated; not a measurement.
{"formula": "CsNaTc2O8", "space_group": "R-3m", "property": "relaxed structure and formation energy", "method": {"name": "r²SCAN", "program": "dft", "known_error": "On oxides and halides in our tests, it missed measured formation enthalpies by 0.07 eV per atom and volumes by 1% on average. Its competing phases and elements may have used any of our builds. Put on one zero, their energies agreed within 0.13 meV per atom in nine of ten, but about one magnetic run in fifty ended in another state."}, "notes": ["A learned potential took the relaxation's first steps, and DFT finished it. No distortion of lower symmetry was looked for, except any that an order of spins or orbitals brings, so the crystal may be unstable against one.", "The hull is built from a list of measured and predicted phases of these elements, in the same method. Most of those were relaxed by a learned potential and then loosely by DFT, which in a few left the potential's cell as it was.", "In our tests the cohesive energies of 22 transition metals missed by 0.4 eV per atom on average, and a compound carries its elements' errors in proportion.", "The density takes Tc's mass number as 98.", "A label such as O1 counts that element's sites, in the structure's order.", "The formation energy is relative to bcc Cs, bcc Na, hcp Tc and O₂ molecules.", "Our list of phases has no other structure of this formula, so none was compared.", "Technetium has no stable isotope, so this crystal is radioactive.", "The gap in r²SCAN is typically 20 to 30% too narrow, by our tests."], "structure": {"cell": {"a": 5.918, "c": 20.998}, "sites": [["Cs", "3a", 0, 0, 0], ["Na", "3b", 0, 0, 0.5], ["Tc", "6c", 0, 0, 0.2245], ["O", "6c", 0, 0, 0.1431], ["O", "18h", 0.1583, 0.8417, 0.2511]], "relaxed_in": "r²SCAN", "before_relaxation": {"source": "a calculated one from the Alexandria database", "space_group": "R-3m", "cell": {"a": 6.137, "c": 21.355}, "sites": [["Cs", "3a", 0, 0, 0], ["Na", "3b", 0, 0, 0.5], ["Tc", "6c", 0, 0, 0.2228], ["O", "6c", 0, 0, 0.1416], ["O", "18h", 0.1555, 0.8445, 0.2491]]}}, "values": {"formation_energy_eV_per_atom": -1.798, "energy_above_hull_meV_per_atom": 21, "cohesive_energy_eV_per_atom": 4.88, "band_gap_eV": 3.91, "gap_is_direct": false, "least_direct_gap_eV": 3.94, "density_g_per_cm3": 3.75, "volume_Å3_per_atom": 17.69, "magnetic_order": "none", "dimensions_of_bonding": 3, "is_polar": false, "nearest_neighbours_Å": {"Tc–O": 1.71, "Na–O": 2.52, "Cs–O": 3.0}, "neighbours": {"Cs": "14 O (2 at 3.00 and 12 at 3.43 Å, the nearest two 180° apart)", "Na": "6 O at 2.52 Å [NaO₆ octahedron, angles 76 to 104°]", "Tc": "4 O (1 at 1.71 and 3 at 1.72 Å) [TcO₄ tetrahedron]", "O1": "1 Tc at 1.71 Å and 1 Cs at 3.00 Å", "O2": "1 Tc at 1.72 Å, 1 Na at 2.52 Å and 2 Cs at 3.43 Å"}, "shortest_distances_of_other_pairs_Å": {"Na–Tc": 3.63}, "lowest_mixture_of_other_formulas": [{"formula": "CsTcO4", "space_group": "Pnma", "share_of_atoms": 0.5, "formation_energy_eV_per_atom": -1.86, "structure_is_from": "the Materials Project"}, {"formula": "NaTcO4", "space_group": "I4_1/a", "share_of_atoms": 0.5, "formation_energy_eV_per_atom": -1.777, "structure_is_by_analogy": true}], "energy_above_that_mixture_meV_per_atom": 21}, "notes_on_the_results": {"notes": ["Through its 6 O, Na shares corners with 6 Tc. Through its 4 O, Tc shares corners with 3 Na. That count leaves out Cs.", "No moments survive from a start with parallel spins.", "The band gap is indirect, from Γ to the zone-boundary point k = (0, 0, 1.5). The least direct gap lies at the zone-boundary point k = (0, 0, 1.5). Here k is in the reciprocal axes of the conventional cell."]}, "run_times": {"relaxation_and_ground_state": ["The learned potential PET-MAD, first guess at the structure, which DFT may not use (12 atoms): 13 s on 4 vCPUs (AMD EPYC).", "r²SCAN single point, 2 runs (12 atoms): 9 s (4×4×4 k-mesh, spin-polarised) and 20 s (196 k-points) on 4 vCPUs (Intel Xeon).", "r²SCAN relaxation (12 atoms, 4×4×4 k-mesh, 7 steps): 21 s on 4 vCPUs (Intel Xeon).", "r²SCAN single point with band energies, 2 runs (12 atoms, 50 k-points): 12 s (bands at 24 k-points) and 17 s (bands at 48 k-points) on 4 vCPUs (Intel Xeon).", "Together these used 6.1 vCPU-minutes."]}}